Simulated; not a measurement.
{"defect": "As in place of Ga (an antisite)", "passivant": "H", "place": "2.3 Å into the In₀.₅Ga₀.₅As from interface 1, the upper As-terminated (001) face of In₀.₅Ga₀.₅As under Al₂O₃", "stack": "Al₂O₃ on As-terminated In₀.₅Ga₀.₅As(001)", "series": ["H beside As on the Ga site of In₀.₅Ga₀.₅As in a stack of Al₂O₃ on As-terminated In₀.₅Ga₀.₅As(001), by its depth at interface 1, the upper As-terminated (001) face of In₀.₅Ga₀.₅As under Al₂O₃"], "model": "The clean cell has 247 atoms and is 11.8 × 11.7 Å in the plane. It repeats 20 Å of In₀.₅Ga₀.₅As and 12 Å of amorphous Al₂O₃, with no vacuum. The cell is a periodic stack of 20 Å of In₀.₅Ga₀.₅As(001), at its own r²SCAN lattice in the plane, and 12 Å of amorphous Al₂O₃, of about 3.2 g/cm³. The alloy is ordered, with In and Ga in alternate planes that are normal to the interface. The channel's two faces have 13 As–Al and 4 As–H bonds, and 4 As–As between their own atoms. The film has just enough oxygen to close every shell. The learned potentials NEP89 and PET-MAD melted the film and cooled it over about 110 ps, with restraints that kept the faces' chosen bonds, the layers and a small dipole, and kept it from crystallising. It was chosen from several such quenches for a clean gap and a weak field in the channel, in r²SCAN. r²SCAN made and undid 12 defects in it, to let it settle, and relaxed its atoms and its period. A real interface has many local structures, and this is only one model. Its faces' As was allowed to bond to the film's metal but not to O, which sets a large dipole. Seven As atoms there are threefold. In HSE06 the film's bands, and probably its defects' levels with them, lie 1.7 eV lower against the channel than on a cation-terminated (001) face, and the barrier for electrons is 1.1 eV in place of 2.8. Measured barriers are nearer the latter.", "method": "Plane-wave PAW DFT in our DFT code, with waves that fade out about a cutoff of 510 eV and end at 561, the one k-point (¼, ¼, ¼) and 0.01 eV of Gaussian smearing. The meta-GGA r²SCAN and the screened hybrid HSE06 each relaxed all the atoms, at a fixed lattice. The learned potential PET-MAD, which knows no charge, relaxed 46 starts of the bare defect and 80 with the passivant, and proposed their forms. Rough neutral single points, and then the relaxed states' orbitals, suggested which charges could be stable with the Fermi level between about -0.3 and 1.1 eV on HSE06's scale below. No charge past ±4 was tried, nor past ±2 in a cell that differs from the clean one only by an O atom or an added H. r²SCAN relaxed the likeliest forms, and any that were built by rule, with the charge +2, +1, 0, −1 or −2 when bare and +3, +2, +1, 0 or −1 with the passivant. In each charge that the bare defect or the passivated one held, it also relaxed any new form among the lowest two that another learned potential found from those forms and 32 or more distortions. For the bare and the passivated defect that search had two rounds, whose starts and forms are counted together, repeats included. The second had more and other distortions, and handed up to twice as many forms to r²SCAN. HSE06 relaxed the lowest of them, and further starts. Each charge's lowest state was then solved again with a free spin and a search for lower electronic states. A charge counts only if it stays at the defect, and its periodic images are removed by this study's own solution of Komsa and Pasquarello's model for layered dielectrics. The single points are only of the charges that HSE06 holds. So small a cell can't show a shallow level. A layer's band edges are calculated apart, in the same functional on a k-mesh, and lined up by the potential at its inner atoms. They are the bulk material's, and lack a thin layer's confinement, though a monolayer's are those of the lone sheet. A crystal's have r²SCAN's shift from spin–orbit coupling, which nothing else has, and a glass's lie in the tails of its bands. No energy has vibrations or temperature.", "known_errors": "Against 10 measured activation energies of H₂'s reaction with dangling bonds and of the H's loss, with zero-point terms, HSE06 was 0.35 eV off on average (16% of their size). That missed our marks, but beat predicting no change between like cases. The others' mean misses were: HISS 0.36 eV (17%), r²SCAN 0.39 eV (18%). At the Si and Ge of a channel, its barriers counted from H₂ in the gas were on average 0.33 eV too low (21%), and its energies to free an H atom 0.48 eV too high (18%). Some of the measured barriers count from H₂ dissolved in the oxide, which could move that first error by 0.1 eV (6%) either way. Those are all in Si, SiGe, SiC or SiO₂, and no other material's, passivant's or step's energy was checked. r²SCAN's anharmonic X–H stretches were on average 2.6% from 12 measured ones, some of them on free surfaces. That failed our check, as it did no better between like cases than predicting no change. Against 10 measured levels of dangling bonds at Si and SiC under SiO₂, HSE06 was 0.58 eV off on average (28% of the gap). That failed our check, as it did no better between like cases than predicting no change. On Si its +1/0 levels were on average 0.31 eV too low (28%), and its 0/−1 levels 0.13 eV too high (12%). On SiC those of a C adatom over a second-layer C, which may not be the measured centre, were 2.01 eV too high (62%). Against 46 measured levels of main-group defects in bulk crystals, placed in the middle of such stacks' channels, HSE06 gave a value for 43, and was 0.13 eV off on average (7% of the gap). That missed our marks, but beat predicting no change between like cases. Against 24 measured levels of transition metals placed likewise, HSE06 was 0.18 eV off on average (13% of the gap). That passed our check. Against 9 measured levels in insulators, which are less surely assigned, HSE06 gave a value for 7, and was 0.54 eV off on average (8% of the insulator's calculated gap), mostly too low. That missed our marks, but beat predicting no change between like cases. Against 36 measured valence offsets at insulators, HSE06 was 0.73 eV off on average (36% of their size), mostly too low. That missed our marks, but beat predicting no change between like cases. HSE06's isotropic hyperfine couplings were a median of 22% from 9 measured ones. That missed our marks, but beat predicting no change between like cases. This stack's HSE06 barrier for holes from In₀.₅Ga₀.₅As into amorphous Al₂O₃, as a mean over its interfaces, is 1.17 eV (44%) over one laboratory's measurement. This stack's HSE06 barrier for electrons from the valence edge of In₀.₅Ga₀.₅As into amorphous Al₂O₃, as a mean over its interfaces, is 1.76 eV (52%) under the median of 2 laboratories' measurements. A 4×4 k-mesh moved r²SCAN's formation energies of seven defects by up to 0.03 eV (about 1%) in a stack on Si that is 12 Å wide, and a Si vacancy's by 0.18 eV (about 5%) in one of 11 Å. The search for forms had one round unless the method says two, and it can miss a lower one, above all in a glass. After one round, a harder search put some charge over 0.1 eV lower in r²SCAN in 18 of 70 random defects, by 0.55 eV on average (19% of those formation energies) and up to 1.3. After two, a third round did so in 8 of 50 others, by 0.47 eV on average (23% of those formation energies) and up to 1.0. A state with fewer than two unpaired electrons had our DFT code's light search for lower electronic states, and its standard one lowered none of 180 such states. In 139 defects, VASP's r²SCAN levels on the same structures differed by 0.02 eV on average (0.8% of the first layer's HSE06 gap). In 73 cases drawn at random, a wider search from another seed found a passivated form over 0.1 eV lower in r²SCAN for 21, by up to 3.44 eV (74% of its binding energy). In 69 cases, VASP's r²SCAN binding energy on the same structures differed by 0.03 eV on average (0.5%).", "notes": ["The lone interstitial: In HSE06's charge +1 it brings the new bond As51–H248.", "At a level outside the gap of In₀.₅Ga₀.₅As, one of the two charges would in time give its carrier to those bands. It stays at the defect here, since this thin cell's gap is wider or its own atoms hold it."], "conventions": "Edges, levels and orbitals count from each functional's own valence edge of In₀.₅Ga₀.₅As, where that layer comes nearest to the bare defect, though a lone interstitial inside that layer counts from the edge at its own place. A built-in field makes that edge vary with depth, which moves any energy that changes the charge. A binding energy is what it takes to remove the passivant, and a reaction energy is negative where passivation gives energy off. An energy at an edge or at mid-gap has the Fermi level there in In₀.₅Ga₀.₅As, and each defect in its lowest held charge. Atoms keep their numbers in the clean stack, added ones follow those, and z runs across the layers. Each near atom is at its periodic image nearest the defect, so a bond may cross the cell's edge. An IAO charge is an atom's charge in our DFT code's intrinsic atomic orbitals.", "band_edges_eV": {"HSE06": {"In₀.₅Ga₀.₅As": {"valence": 0.0, "conduction": 0.52}, "amorphous Al₂O₃": {"valence": -4.07, "conduction": 1.37}}, "HISS": {"In₀.₅Ga₀.₅As": {"valence": 0.0, "conduction": 0.84}, "amorphous Al₂O₃": {"valence": -4.67, "conduction": 1.84}}, "TASK": {"In₀.₅Ga₀.₅As": {"valence": 0.0, "conduction": 0.83}, "amorphous Al₂O₃": {"valence": -3.77, "conduction": 2.35}}, "r²SCAN": {"In₀.₅Ga₀.₅As": {"valence": 0.0, "conduction": 0.19}, "amorphous Al₂O₃": {"valence": -3.41}}, "G₀W₀ from HSE06, in the bulk crystal, on HSE06's scale, with no like correction to the defect's levels": {"known_error": "G₀W₀'s edges aren't shown to be better than the hybrids'. It has no vertex terms or vibrations, its gap of Si is 1.41 eV, or 26% over the 1.12 measured at room temperature, and a start from r²SCAN made seven crystals' gaps 6 to 15% narrower.", "In₀.₅Ga₀.₅As": {"valence": -0.53, "conduction": 0.14}}}, "binding_energy_eV": {"against a free H atom": {"with both in charge +1": {"HSE06": 2.51, "HISS": 2.57, "r²SCAN": 2.53}, "with both in charge 0": {"HSE06": 1.78, "HISS": 1.81, "r²SCAN": 1.9}, "with both in charge −1": {"HSE06": 2.54, "HISS": 2.65, "r²SCAN": 2.57}, "at the valence edge": {"HSE06": 2.5, "HISS": 2.42, "r²SCAN": 2.53}, "at mid-gap": {"HSE06": 2.46, "HISS": 2.57, "r²SCAN": 2.45}, "at the conduction edge": {"HSE06": 2.2, "HISS": 2.16, "r²SCAN": 2.36}}, "against interstitial H, as found at one place 9.1 Å into the In₀.₅Ga₀.₅As": {"at the valence edge, where HSE06 gives that the charge +1": {"HSE06": 0.85, "r²SCAN": 1.0}, "at mid-gap, where HSE06 gives that the charge +1": {"HSE06": 1.06, "r²SCAN": 1.01}, "at the conduction edge, where HSE06 gives that the charge +1": {"HSE06": 1.06, "r²SCAN": 1.01}}}, "reaction_energy_at_mid-gap_eV": {"exchanging atoms with H₂ molecules": {"HSE06": -0.19, "HISS": -0.31, "r²SCAN": -0.12}}, "effect on the gap of In₀.₅Ga₀.₅As": {"bare, it has a deep level in the gap; with the passivant, it has the charge +1 across the gap, as a fixed charge or an ionised donor": ["HSE06", "HISS", "r²SCAN"], "bare, it has a deep level in the gap; with the passivant, it has a deep level in the gap": ["TASK"]}, "lowest_held_charges_as_the_Fermi_level_rises_through_that_gap": {"bare": {"HSE06": ["+2", "+1", "0"], "HISS": ["+2", "+1", "0"], "TASK": ["+1", "0"], "r²SCAN": ["+1", "0"]}, "passivated": {"HSE06": ["+1"], "HISS": ["+1"], "TASK": ["+1", "−1"], "r²SCAN": ["+1"]}}, "charge_transition_levels_eV": {"bare": {"+2/+1": {"HSE06": 0.01, "HISS": 0.15, "TASK": -0.08}, "+1/0": {"HSE06": 0.21, "HISS": 0.43, "TASK": 0.14, "r²SCAN": 0.02}, "0/−1, which are never the lowest together in HSE06": {"HSE06": 1.27, "HISS": 1.54, "TASK": 1.24, "r²SCAN": 0.99}, "0/−2": {"HSE06": 1.03, "HISS": 1.25, "TASK": 0.98, "r²SCAN": 0.8}}, "passivated": {"+1/0, which are never the lowest together in HSE06": {"HSE06": 0.94, "HISS": 1.19, "TASK": 0.8, "r²SCAN": 0.65}, "+1/−1": {"HSE06": 0.72, "HISS": 0.94, "TASK": 0.64, "r²SCAN": 0.48}, "0/−1, which are never the lowest together in HSE06": {"HSE06": 0.5, "HISS": 0.7, "TASK": 0.48, "r²SCAN": 0.31}}}, "agreement_of_the_functionals": {"spread_of_the_binding_energy_at_mid-gap": "0.12 eV, or 5% of HSE06's binding energy", "all_give_the_reaction_with_the_elements_one_sign": true}, "bare_at_mid-gap_in_HSE06": [{"charge": "0", "net_spin_moment_mu_B": 0, "atoms": [{"atom": "As248", "bonds_angstrom": {"As82": 2.473, "As98": 2.48, "As97": 2.496}, "bond_angles_degrees": [92.9, 98.5, 102.5], "iao_charge": 0.15}], "new_bonds_angstrom": {"As82–As248": 2.47, "As97–As248": 2.5, "As98–As248": 2.48}, "largest_move_of_a_host_atom_angstrom": {"within 5 Å": 0.47, "beyond": 0.2}, "included_correction_for_periodic_images_eV": 0.0}], "passivated_in_HSE06": [{"charge": "+1", "net_spin_moment_mu_B": 0, "atoms": [{"atom": "As248", "bonds_angstrom": {"As97": 2.45, "As82": 2.454, "As98": 2.48}, "bond_angles_degrees": [93.7, 99.6, 105.4], "iao_charge": 0.11}, {"atom": "H249", "bonds_angstrom": {"As81": 1.509}, "iao_charge": 0.0}], "new_bonds_angstrom": {"As81–H249": 1.51, "As82–As248": 2.45, "As97–As248": 2.45, "As98–As248": 2.48}, "largest_move_of_a_host_atom_angstrom": {"within 5 Å": 0.74, "beyond": 0.26}, "included_correction_for_periodic_images_eV": 0.03, "near_atoms_angstrom": {"As248": [0.01, -0.26, 0.19], "H249": [1.67, -0.72], "As82": [1.52, -1.26, -1.46], "As98": [1.83, 0.95, 1.36], "As97": [-0.44, -2.24, 1.57], "As81": [-1.61, 2.4, -1.6], "Al135": [0.35, 1.53, 3.1], "In89": [-2.76, -2.64, 0.26], "Ga74": [0.08, -2.53, -3.04], "In93": [3.04, -2.67, 0.11], "In77": [3.04, 0.51, -2.75], "Al113": [-1.08, -1.38, 3.75], "O214": [0.1, 0.04, 4.19], "O153": [-1.24, 2.26, 3.39], "As83": [-1.29, -3.89, -1.56], "O186": [-2.64, -0.45, 3.56], "As65": [-1.29, -0.95, -4.35], "Al162": [-2.81, 1.35, 3.52], "In91": [-3.18, 3.57, 0.16]}}, {"charge": "0", "net_spin_moment_mu_B": 1, "atoms": [{"atom": "As248", "bonds_angstrom": {"As97": 2.466, "As98": 2.508, "Al135": 2.586, "As81": 2.792}, "bond_angles_degrees": [56.1, 94.2, 100.9, 105.0, 120.5, 138.3], "iao_charge": -0.02}, {"atom": "H249", "bonds_angstrom": {"As82": 1.51}, "iao_charge": 0.01}], "new_bonds_angstrom": {"As81–As248": 2.79, "As82–H249": 1.51, "As97–As248": 2.47, "As98–As248": 2.51, "Al135–As248": 2.59}, "largest_move_of_a_host_atom_angstrom": {"within 5 Å": 0.27, "beyond": 0.1}, "hirshfeld_spins": {"As81": 0.25, "As248": 0.24, "As97": 0.1, "Ga76": 0.07}, "hyperfine_couplings_MHz": [{"atom": "As248", "isotope": "As-75", "isotropic": 897.4, "principal_values": [803.0, 831.0, 1058.1]}, {"atom": "As81", "isotope": "As-75", "isotropic": 699.6, "principal_values": [619.9, 630.6, 848.4]}, {"atom": "Ga76", "isotope": "Ga-69", "isotropic": 210.0, "principal_values": [192.7, 195.4, 241.8]}, {"atom": "As97", "isotope": "As-75", "isotropic": 12.5, "principal_values": [-25.0, -17.1, 79.7]}], "localised_orbitals": [{"eV": 0.04, "spin": "up", "filling": 1.0, "largest_shares": {"As248": 0.19, "As97": 0.09, "Ga76": 0.06}}, {"eV": 0.89, "spin": "down", "filling": 0.0, "share_on_the_near_atoms": 0.66, "largest_shares": {"As81": 0.19, "As248": 0.18, "As97": 0.08, "Ga76": 0.07}}], "included_correction_for_periodic_images_eV": 0.0}, {"charge": "−1", "net_spin_moment_mu_B": 0, "atoms": [{"atom": "As248", "bonds_angstrom": {"As97": 2.469, "As98": 2.537, "Al135": 2.538}, "bond_angles_degrees": [56.3, 98.4, 103.9], "iao_charge": -0.12}, {"atom": "H249", "bonds_angstrom": {"As82": 1.533}, "iao_charge": 0.03}], "new_bonds_angstrom": {"As82–H249": 1.53, "As97–As248": 2.47, "As98–As248": 2.54, "Al135–As248": 2.54}, "largest_move_of_a_host_atom_angstrom": {"within 5 Å": 0.5, "beyond": 0.24}, "localised_orbitals": [{"eV": 0.19, "spin": "both", "filling": 1.0, "largest_shares": {"As248": 0.21, "As81": 0.17, "As97": 0.08, "Ga76": 0.05}}], "included_correction_for_periodic_images_eV": 0.02}], "hydrogen's_vibrations_in_r²SCAN": {"charge": "+1", "stretches_with_only_that_bond's_atoms_moving_per_cm": [{"bond": "As81–H249", "length_angstrom": 1.511, "with_H": {"harmonic": 2116, "anharmonic_fundamental": 2008}, "with_D": {"harmonic": 1506, "anharmonic_fundamental": 1452}}], "harmonic_modes_of_its_H_with_all_other_atoms_held_per_cm": [449, 554, 2104], "their_zero_point_energy_eV": {"H": 0.193, "D": 0.136}}, "higher_forms_with_the_passivant": {"charge +1": {"HSE06": [{"eV_higher": 0.09, "net_spin_moment_mu_B": 0, "new_bonds_angstrom": {"As81–H249": 1.51, "As82–As248": 2.43, "As97–As100": 2.5, "As97–As248": 2.47, "As98–As248": 2.47}, "broken_bonds_angstrom": {"As100–As103": 3.39, "Al184–O214": 2.56}}], "r²SCAN": [{"eV_higher": 0.08, "net_spin_moment_mu_B": 0, "new_bonds_angstrom": {"As81–H249": 1.51, "As82–As248": 2.44, "As97–As100": 2.51, "As97–As248": 2.48, "As98–As248": 2.48}, "broken_bonds_angstrom": {"As100–As103": 3.41, "Al184–O214": 2.57}}, {"eV_higher": 0.37, "net_spin_moment_mu_B": 0, "new_bonds_angstrom": {"As81–As248": 2.51, "As82–H249": 1.5, "As97–As248": 2.48, "As98–As248": 2.5, "Al135–As248": 2.67}, "broken_bonds_angstrom": {"Al184–O214": 2.56}}, {"eV_higher": 0.95, "net_spin_moment_mu_B": 0, "new_bonds_angstrom": {"As81–As248": 2.55, "As82–H249": 1.58, "As97–As248": 2.46, "As98–As248": 2.44, "As248–H249": 1.85}, "broken_bonds_angstrom": {"Al184–O214": 2.52}}, {"eV_higher": 1.17, "net_spin_moment_mu_B": 0, "new_bonds_angstrom": {"As81–As248": 2.7, "As82–As248": 2.45, "As97–As248": 2.48, "As98–As248": 2.68, "As248–H249": 1.55}, "broken_bonds_angstrom": {"Al184–O214": 2.57}}]}, "charge 0": {"r²SCAN": [{"eV_higher": 0.16, "net_spin_moment_mu_B": 1, "new_bonds_angstrom": {"As81–H249": 1.51, "As97–As248": 2.43, "As98–As248": 2.5, "Al135–As248": 2.78}}, {"eV_higher": 0.58, "net_spin_moment_mu_B": 1, "new_bonds_angstrom": {"As82–As248": 2.46, "As97–As248": 2.49, "As248–H249": 1.56}}]}, "charge −1": {"r²SCAN": [{"eV_higher": 0.16, "net_spin_moment_mu_B": 0, "new_bonds_angstrom": {"As81–H249": 1.52, "As97–As248": 2.44, "As98–As248": 2.55, "Al135–As248": 2.51}}, {"eV_higher": 0.48, "net_spin_moment_mu_B": 0, "new_bonds_angstrom": {"As82–As248": 2.48, "As97–As248": 2.5, "As98–Al179": 2.79, "As248–H249": 1.56}}, {"eV_higher": 1.56, "net_spin_moment_mu_B": 0, "new_bonds_angstrom": {"As97–As248": 2.49, "As98–As248": 2.55, "Al162–As248": 2.55, "Al166–O209": 2.29, "Al189–O198": 2.08, "O198–H249": 1.0}, "broken_bonds_angstrom": {"Al155–O164": 2.87, "Al162–O198": 3.3}}, {"eV_higher": 1.91, "net_spin_moment_mu_B": 0, "new_bonds_angstrom": {"As97–As248": 2.48, "As98–As248": 2.61, "Al135–As248": 2.65, "O137–Al138": 2.1, "O153–H249": 0.97, "Al189–O222": 2.06}, "broken_bonds_angstrom": {"O153–Al162": 2.51}}, {"eV_higher": 2.62, "net_spin_moment_mu_B": 0, "new_bonds_angstrom": {"As97–As248": 2.54, "As98–Al179": 2.81, "As98–As248": 2.55, "Al135–As248": 2.54, "O137–Al138": 2.1, "O187–Al230": 2.04, "O214–H249": 0.99}, "broken_bonds_angstrom": {"In95–As98": 3.05, "Al135–O214": 3.0, "Al155–O164": 2.73}}]}}, "charges_tried_and_not_held_with_the_passivant": {"r²SCAN": {"+3": "the charge or a change of bonds went elsewhere in the stack", "+2": "the charge or a change of bonds went elsewhere in the stack"}}, "run_times": ["r²SCAN relaxation in our DFT code, 47 runs (247 to 248 atoms): 112 to 798 s each on 16 vCPUs (AMD EPYC).", "search of the defect's forms with the learned potential PET-MAD, 6 runs (247 to 248 atoms): 161 to 536 s each on 16 vCPUs (AMD EPYC, Intel Xeon).", "r²SCAN single point with a search for lower states in our DFT code, 9 runs (247 to 248 atoms): 107 to 194 s each on 32 vCPUs (AMD EPYC).", "r²SCAN rough single points on the proposed forms in our DFT code, 20 runs (247 to 248 atoms): 89 to 541 s each on 16 vCPUs (AMD EPYC, Intel Xeon, Intel Xeon 6975P-C, Intel Xeon Platinum 8375C).", "relaxations with a learned potential, and not DFT, 22 runs (247 to 248 atoms): 5 to 13 s each on one shared H100.", "r²SCAN relaxation in our DFT code, 54 runs (247 to 248 atoms): 14 to 49 s each on one H100.", "HSE06 relaxation in our DFT code, 5 runs (247 to 248 atoms): 231 to 503 s each on 32 vCPUs (AMD EPYC).", "HSE06 single point with a search for lower states in our DFT code, 9 runs (247 to 248 atoms): 51 to 63 s each on one H200.", "HSE06 relaxation in our DFT code, 5 runs (247 atoms): 22 to 46 s each on one H200.", "HSE06 relaxation in our DFT code, 6 runs (247 to 248 atoms): 21 to 35 s each on one H100.", "HISS single point with a search for lower states in our DFT code, 6 runs (247 atoms): 70 to 88 s each on one H200.", "TASK single point with a search for lower states in our DFT code, 6 runs (247 atoms): 102 to 175 s each on 32 vCPUs (AMD EPYC).", "r²SCAN single point with a search for lower states in our DFT code, 3 runs (248 atoms): 16 to 19 s each on one H100.", "HSE06 single point with a search for lower states in our DFT code, 3 runs (248 atoms): 53 to 75 s each on one H100.", "HISS single point with a search for lower states in our DFT code, 3 runs (248 atoms): 71 to 95 s each on one H100.", "TASK single point with a search for lower states in our DFT code, 3 runs (248 atoms): 15 to 18 s each on one H100.", "r²SCAN displacements of hydrogen in our DFT code (248 atoms): 668 s on 16 vCPUs (AMD EPYC)."]}